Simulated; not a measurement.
{"step": "NH3* → NH2* + H*", "face": "TiSi(210)", "about": "Part of a network of reactions for the thermal atomic layer deposition of TiSi on itself. The slab was cut from the crystal at rev-vdW-DF2's lattice (a = 6.520, b = 3.632, c = 4.994 Å), and is 8.2 Å thick, with its lowest 56% of atoms held and Si outermost. In rev-vdW-DF2 it had the lowest surface energy of 38 endings of 9 low-index faces that aren't polar, each in its smallest cell, at chemical potentials midway between those of the film's equilibria with its two neighbouring solids. In rev-vdW-DF2's tests of this slab with Cl, CO and an adatom, a finer k-mesh than the energies' moved an energy of adsorption by up to 0.005 eV (0.3%), a wider cell (where the site was the same) by 0.006 eV (0.4%), and more held layers by 0.03 eV (1.6%), where the percentages are of those energies' mean size.", "method": "Plane-wave PAW DFT in our DFT code. rev-vdW-DF2 made the structures and vibrations, from starts that learned potentials proposed, and r²SCAN+rVV10, optB88-vdW and RPBE are single points on those structures. optB88-vdW is close kin to rev-vdW-DF2, so their agreement shows little, and RPBE has no dispersion, so it binds large fragments too weakly. A star marks what is adsorbed. Each fragment is alone in its cell on a clean face, where a film that grows is crowded and rough. Energies are electronic, with no zero-point energy unless they say so. The slab is Ti32Si32, with its lowest 36 atoms held, in a cell of 0.97 nm² by 25 Å, with a dipole correction. Its k-mesh is 2×2 shifted for structures and 3×3 shifted for energies, which are extrapolated from a Gaussian smearing of 0.2 eV. Each energy had a search for lower electronic states. rev-vdW-DF2's also tested for a magnet, and the other methods have spin only where it found one. Wavenumbers are with the slab held still, so by the reduced mass the stretch of a bond to one of its atoms is too low, by up to about half where that atom is much the lighter. Reactants and products are each at their lowest found, and apart, from runs that aren't among those timed here. Free molecules and solids were relaxed in rev-vdW-DF2 too, in cells and meshes of their own, and each method has one cutoff for them and the slab. Atoms count as bonded within 1.22 times the sum of their covalent radii plus 0.1 Å, and hollows of different stacking aren't told apart.", "search": "The learned potential PET-MAD began 18 scans and 40 guesses with the bonds half made, and refined the lowest, which it also tried at 24 other places. Another learned potential climbed from 32 copies of the lowest tops. DFT tried 2 of the lowest paths, and a lower one may exist. Moves between sites and conformers are taken to be faster than the step. One calculator jumped between all these structures, which is the likely cause of any warning on its trajectory's energy.", "known_errors": ["Against 15 barriers of small molecules on Ru, Rh, Ir and NiAl, derived from measurements (three are those of functionals that match molecular beams, one of them RPBE), the mean absolute error was 0.41 eV (46% of the mean size) in rev-vdW-DF2, 0.50 (55%) in r²SCAN+rVV10, 0.35 (39%) in optB88-vdW and 0.16 (18%) in RPBE. On average rev-vdW-DF2 put the 7 from the gas 0.56 eV (77%) too low, the 5 splittings on the surface 0.29 eV (31%) too low and the 3 recombinations 0.28 eV (22%) too high. In rev-vdW-DF2, 29 differences between them of over 0.2 eV (0.87 on average) were 58% off, and 86% had the right sign. So rev-vdW-DF2 missed our pass mark (0.2 eV and 25%, with differences under 50% off and 85% right in sign). RPBE met it. Trends between faces are barely tested. No measured case had a halogen, a precursor or a large ligand, or was on Mo or a silicide.", "A random 162 steps were searched again on PET-MAD alone, about three times as hard and from another seed. In rev-vdW-DF2 its top was over 0.1 eV lower (about 14% of a typical barrier) in 24, and that much higher in 11. Only 10 of the lower ones were converged saddles that lead to the products, and those were at most 0.5 eV lower.", "As a test of the program alone, VASP made r²SCAN+rVV10 single points on the same structures for 1099 steps of smaller fragments without spin. Its barriers differed from our DFT code's by a mean 0.004 eV (0.6% of their mean size), and by at most 0.03."], "outcome": "The top is a saddle that was converged on DFT's forces, with a negative curvature along its mode. DFT relaxations from its two sides gave the structures before and after it. Those could stop at 0.05 eV/Å, so either may be a shelf and no true minimum.", "top_above_the_reactants_eV": {"rev-vdW-DF2": 1.28, "r²SCAN+rVV10": 1.37, "optB88-vdW": 1.3, "RPBE": 1.34, "range": "0.09 eV, 7% of their mean size (0.09 eV without RPBE)"}, "top_above_the_free_molecule_eV": {"rev-vdW-DF2": 0.08, "r²SCAN+rVV10": 0.08, "optB88-vdW": 0.09, "RPBE": 0.57, "range": "0.49 eV, 239% of their mean size (0.01 eV without RPBE)", "signs": "agree"}, "reaction_energy_eV": {"rev-vdW-DF2": 0.22, "r²SCAN+rVV10": 0.27, "optB88-vdW": 0.24, "RPBE": 0.43, "range": "0.21 eV, 72% of their mean size (0.05 eV without RPBE)", "signs": "agree"}, "rates": {"about": "By transition-state theory, at kT/h over the highest in free energy of the top and the two sides, with no tunnelling, diffusion or count of equivalent paths. Where two fragments meet, a constant is per site, and is to be multiplied by both coverages. The adsorbate's atoms vibrate harmonically on a rigid slab, with imaginary modes and those under 50 cm⁻¹ raised to that, which understates the entropy of what is loosely bound.", "°C": [200, 300, 400], "forward": {"rev-vdW-DF2_zero_point_change_to_the_top_eV": -0.23, "rev-vdW-DF2_prefactor_over_the_top_at_300_°C_per_s": "1.9e+12", "log10_rate_constant_per_s": {"rev-vdW-DF2": [0.9, 3.0, 4.4], "r²SCAN+rVV10": [0.0, 2.2, 3.7], "optB88-vdW": [0.8, 2.9, 4.3], "RPBE": [0.3, 2.4, 4.0], "range": [0.9, 0.8, 0.7], "range_without_RPBE": [0.9, 0.8, 0.7]}}, "backward": {"rev-vdW-DF2_zero_point_change_to_the_top_eV": -0.09, "rev-vdW-DF2_prefactor_over_the_top_at_300_°C_per_s": "3.3e+13", "log10_rate_constant_per_s": {"rev-vdW-DF2": [3.1, 5.0, 6.4], "r²SCAN+rVV10": [2.7, 4.7, 6.1], "optB88-vdW": [3.2, 5.1, 6.4], "RPBE": [4.6, 6.3, 7.4], "range": [1.9, 1.6, 1.3], "range_without_RPBE": [0.5, 0.4, 0.3]}}, "from_the_gas": {"about": "Of an ideal gas that is trapped at every collision, and then either leaves or takes this step, on 15 sites a nm².", "collisions_per_site_and_s_at_10_Pa": [20000.0, 18000.0, 16000.0], "log10_chance_per_collision": {"rev-vdW-DF2": [-2.6, -2.6, -2.5], "r²SCAN+rVV10": [-2.5, -2.5, -2.5], "optB88-vdW": [-2.6, -2.6, -2.5], "RPBE": [-7.8, -6.9, -6.2], "range": [5.3, 4.4, 3.7], "range_without_RPBE": [0.1, 0.1, 0.0]}}}, "in_rev-vdW-DF2": {"apart": {"NH3*": "N to 1 Ti", "H*": "H to 1 Si and 2 Ti", "NH2*": "N to 1 Si and 1 Ti"}, "along_the_path": {"before": {"eV_against_the_top_on_the_structures_mesh": -1.27, "parting_N1–H2_Å": 1.02, "bonded": "N to 1 Ti"}, "top": {"eV_against_the_top_on_the_structures_mesh": 0.0, "parting_N1–H2_Å": 1.55, "bonded": "N to 1 Ti; H to 1 Si and 1 Ti"}, "after": {"eV_against_the_top_on_the_structures_mesh": -0.33, "parting_N1–H2_Å": 2.23, "bonded": "N to 1 Ti; H to 1 Si and 1 Ti"}}, "at_the_top": {"bonds_to_the_slab_Å": {"N1–Ti(s)": [2.02], "H2–Si(s)": [1.75], "H2–Ti(s)": [1.96]}, "own_bonds_Å": {"N1–H3": 1.02, "N1–H4": 1.02}, "bader_charge_e": -0.57, "bader_charges_e": {"N1": -1.11, "H2": -0.18, "H3": 0.36, "H4": 0.37}, "work_function_eV": {"clean": 4.59, "with_it": 4.12}, "d_band_centre_of_the_bonded_atoms_when_clean_eV": 0.99, "largest_move_of_a_slab_atom_Å": 0.27, "wavenumbers_cm-1": "927i 109 224 355 462 467 579 876 1177 1483 3384 3484", "structure_Å": "N1 0.00 0.00 1.84; H2 -1.38 0.26 1.18; H3 0.37 0.70 2.49; H4 -0.35 -0.80 2.37; Ti(s) 0.06 0.33 -0.15; Si(s) -2.65 0.30 -0.01"}}, "notes": ["No barrier was sought between the gas and its adsorbed state."], "run_times": ["a search for a fragment's poses with the learned potential PET-MAD (68 atoms): 109 s on 16 vCPUs (Intel Xeon).", "a search for a step's saddles with the learned potential PET-MAD (68 atoms): 311 s on 16 vCPUs (AMD EPYC).", "rev-vdW-DF2 search for a saddle and its ends in our DFT code, with the learned potential PET-MAD choosing the steps (68 atoms): 289 s on 16 vCPUs (AMD EPYC).", "rev-vdW-DF2 relaxation of a slab in our DFT code (64 atoms): 52 s on 16 vCPUs (Intel Xeon).", "rev-vdW-DF2 single point on a slab in our DFT code, with a search for lower electronic states, 3 runs (64 to 68 atoms): 60 to 227 s each on 16 vCPUs (AMD EPYC, Intel Xeon).", "r²SCAN+rVV10 single point on a slab in our DFT code, with a search for lower electronic states, 2 runs (64 to 68 atoms): 313 to 346 s each on 16 vCPUs (Intel Xeon).", "optB88-vdW single point on a slab in our DFT code, with a search for lower electronic states, 2 runs (64 to 68 atoms): 72 to 102 s each on 16 vCPUs (Intel Xeon).", "RPBE single point on a slab in our DFT code, with a search for lower electronic states, 2 runs (64 to 68 atoms): 25 to 32 s each on 16 vCPUs (Intel Xeon).", "searches for saddles and their ends with a learned potential, and not DFT (68 atoms): 18 s on one shared H100.", "rev-vdW-DF2 force constants of an adsorbate by finite differences in our DFT code (68 atoms): 534 s on 16 vCPUs (Intel Xeon)."]}